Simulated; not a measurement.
{"material": "amorphous SiO₂/largely crystalline HfO₂ with an oxide layer of 75% Be and 25% Sc", "family": "dipole layers between amorphous silica and largely crystalline hafnia", "design": {"dopant": "Sc", "codopant": "Be", "share": 75}, "added_cations_1e14_per_cm2": {"Be": 5.44, "Sc": 1.81}, "method": "Learned potentials made this structure. NEP89 quenched the two films, and PET-MAD relaxed them, and then, with every mass set to 25 u, melted the middle of the stack at 5000 K, held it at 3200 K for 4.5 ps, cooled it to 1400 K in 9 ps and then to 100 K, and relaxed it. r²SCAN at 500 eV (PAW, Γ point, dipole correction) then relaxed it for up to 12 steps, towards 0.12 eV/Å. Atoms tagged 0 stayed where the potentials put them, and those tagged 2 moved as one body. The undoped stacks' and crystalline oxides' values were calculated beforehand in the DFT code, with the same PAW files. A threshold shift is the vacuum step of a blank, which is the same stack with a layer of HfO₂, less this stack's.", "check_against_measurements": "This method missed its check: for six elements, differences between mean shifts were 0.32 V off, where 0.25 was allowed and predicting no change gives 0.44. That supports a large change's direction, and not its size. The other quantities are unchecked. No measured shift was compared for Be. Measured with Sc alone, in other stacks: −0.05 V for a whole film of its oxide, with fixed charge taken out (Adachi et al., ECS Transactions 11(4), 157, 2007).", "limits": "There is no silicon channel, gate metal or fixed charge, and the layer was put at the interface by hand. The potentials have no explicit long-range electrostatics. PET-MAD's energies favour large dipoles more than r²SCAN's do, so it probably exaggerates differences between layers. The slab's free faces can set its gap. The melt's height is fixed by an assumed volume for each oxide, which the added thickness mostly repeats.", "note": "This is one small glass. Its step scatters from glass to glass by 0.6 to 1.2 V, depending on the layer, so only the mean of many is a prediction. A state's shares are as the DFT code divides it among the atoms, and another division would give other shares.", "zero_of_the_shifts": "The blank only adds HfO₂ to HfO₂, which should shift nothing, yet its vacuum step lies 0.26 ± 0.05 V from that of the stack with no layer, for an unknown cause. So the zero of these shifts is unsure by about that much, and those from the blank were mostly more negative than the measured ones.", "threshold_shift_of_all_cells_V": {"mean": 0.051, "standard_error": 0.065, "cells": 128, "mean_from_the_stack_with_no_layer": 0.316}, "r2SCAN": {"vacuum_step_hafnia_less_silica_eV": -2.527, "slab_gap_eV": 3.434, "highest_filled_state_shares": {"O": 0.93, "Si": 0.03, "Hf": 0.0, "Be": 0.02, "Sc": 0.01}, "lowest_empty_state_shares": {"O": 0.41, "Si": 0.0, "Hf": 0.59, "Be": 0.0, "Sc": 0.0}, "threshold_shift_V": 0.837, "largest_force_left_eV_per_angstrom": 0.095, "dopants": {"Be": {"effective_coordination_number": 3.3, "oxygen_bond_angstrom": 1.591, "share_of_its_oxygens_on_Si": 0.69, "share_of_its_oxygens_on_Hf": 0.31}, "Sc": {"effective_coordination_number": 4.65, "oxygen_bond_angstrom": 2.042, "share_of_its_oxygens_on_Si": 0.6, "share_of_its_oxygens_on_Hf": 0.6}}, "Si_O_Si_bridges": 41, "oxygens_on_one_Si": 15, "O_O_bonds": 0}, "structure_from_the_learned_potentials": {"cell_angstrom": [10.5, 10.5, 28.0], "elements": "O O O O O O O O O Si O O Si Si O Si Si Si O O O O O O O Si O O O O O Si O O O O O O O O O O Si Si Si O Si O O O Si O O O Si Si O O Si Si Si O Si O Si Si O O Si O Si Si O Hf O O O O O O O Hf Hf O O O Hf Hf O Hf O O O Hf Hf O Hf O O O Hf O O O O O O Hf O O O O Hf O O Hf O Hf Hf O O O O Hf O Hf O O O O O Hf O Hf Hf O Hf Hf O Hf O Hf O O Be O O Be Be Sc O O O Be O Be O O Be Sc O", "tags": "10010001001010111010110111011000110111100011001000000010111011111011000022212112122111212112221111111212121121222111112212211211122222122122212211111111111111111", "positions_angstrom": [[1.712, 0.918, 10.514], [7.977, 2.748, 6.927], [0.426, 9.484, 7.51], [2.864, 0.949, 13.002], [2.584, 2.646, 5.8], [4.185, 0.449, 6.261], [9.515, 9.741, 5.323], [1.657, 5.786, 10.01], [2.039, 4.202, 7.826], [7.746, 1.691, 8.123], [3.911, 1.498, 15.445], [6.371, 1.012, 7.666], [2.694, 0.488, 9.335], [0.568, 9.525, 5.883], [6.829, 4.256, 14.022], [5.297, 5.076, 9.786], [1.222, 6.413, 11.452], [9.56, 9.828, 8.298], [5.21, 8.878, 10.812], [1.297, 8.131, 5.386], [8.689, 6.335, 9.995], [4.275, 0.714, 9.763], [8.597, 4.931, 5.686], [0.584, 9.978, 12.528], [7.526, 2.221, 9.617], [3.374, 2.138, 14.027], [0.085, 3.268, 6.298], [7.66, 8.158, 11.392], [5.78, 6.343, 10.725], [8.351, 9.051, 7.542], [9.152, 0.88, 8.127], [5.559, 10.349, 6.919], [6.615, 1.838, 14.944], [10.369, 7.463, 11.416], [2.138, 6.81, 7.562], [2.878, 9.344, 9.342], [9.507, 9.105, 9.74], [6.605, 2.362, 12.1], [0.745, 5.3, 12.568], [9.245, 4.48, 8.27], [2.243, 1.184, 7.952], [7.773, 6.522, 7.637], [9.015, 7.798, 10.59], [6.249, 7.663, 14.617], [9.147, 3.828, 6.762], [1.614, 5.299, 5.503], [7.865, 5.094, 14.862], [8.038, 7.598, 5.3], [1.598, 0.23, 5.55], [6.657, 4.666, 8.897], [1.607, 3.85, 6.308], [4.051, 5.562, 8.82], [10.165, 6.702, 6.666], [6.602, 9.758, 5.779], [7.946, 2.265, 11.172], [1.216, 6.734, 6.227], [1.418, 0.416, 17.136], [7.569, 6.709, 14.716], [4.502, 9.569, 9.575], [2.69, 1.112, 6.383], [6.096, 7.711, 11.514], [2.117, 7.534, 12.157], [9.6, 0.538, 12.803], [8.714, 0.851, 11.474], [1.557, 0.761, 12.099], [8.066, 5.465, 8.818], [4.797, 3.874, 10.691], [8.886, 3.519, 11.538], [8.619, 6.443, 6.264], [5.19, 9.317, 8.151], [2.451, 5.576, 8.574], [8.099, 9.102, 5.93], [5.552, 3.95, 20.882], [4.082, 7.45, 22.27], [2.786, 2.203, 22.645], [1.789, 7.542, 17.057], [5.229, 9.2, 22.695], [7.024, 7.425, 17.369], [6.856, 5.475, 19.008], [8.082, 3.951, 20.692], [1.994, 3.727, 16.982], [6.668, 5.7, 21.173], [1.418, 2.203, 21.17], [9.538, 2.214, 19.047], [1.161, 5.478, 15.368], [1.752, 5.645, 18.964], [1.419, 9.202, 21.167], [0.505, 5.704, 17.308], [10.48, 2.2, 22.696], [2.849, 0.381, 18.585], [0.109, 7.638, 13.969], [2.787, 9.205, 22.642], [2.786, 5.706, 22.644], [4.082, 0.45, 22.272], [8.368, 4.016, 18.574], [4.864, 3.929, 16.999], [3.282, 3.86, 18.482], [9.17, 1.588, 14.041], [1.755, 2.217, 19.05], [5.17, 7.094, 15.745], [8.059, 0.355, 15.211], [2.832, 7.452, 20.685], [1.673, 9.16, 19.089], [5.227, 5.699, 22.695], [9.461, 9.366, 18.582], [8.036, 5.703, 22.649], [4.198, 5.888, 18.394], [5.418, 2.044, 16.559], [0.302, 3.952, 20.883], [6.946, 9.297, 19.059], [0.303, 7.452, 20.882], [10.48, 9.202, 22.695], [9.333, 7.451, 22.275], [9.799, 7.273, 17.083], [6.973, 2.346, 18.898], [5.859, 5.744, 17.187], [9.465, 5.692, 18.935], [0.367, 9.059, 17.179], [4.081, 3.949, 22.273], [8.082, 0.452, 20.69], [9.928, 3.944, 17.144], [8.038, 2.204, 22.65], [8.084, 7.45, 20.691], [0.301, 2.199, 17.524], [9.119, 1.16, 16.84], [6.669, 2.202, 21.175], [4.075, 9.216, 18.08], [6.648, 0.422, 17.068], [6.615, 9.167, 15.186], [2.832, 0.452, 20.686], [5.554, 0.452, 20.883], [9.335, 0.45, 22.274], [0.303, 0.452, 20.879], [1.417, 5.703, 21.169], [2.982, 7.499, 18.6], [5.229, 2.201, 22.7], [6.67, 9.201, 21.172], [8.102, 0.621, 18.594], [5.556, 7.451, 20.882], [9.332, 3.951, 22.277], [8.038, 9.204, 22.648], [8.484, 7.512, 18.654], [2.829, 3.952, 20.688], [10.479, 5.702, 22.697], [1.91, 4.165, 15.424], [4.628, 2.86, 13.296], [4.162, 1.873, 18.279], [5.196, 2.992, 11.81], [0.297, 6.058, 14.126], [5.919, 9.045, 17.206], [5.723, 7.68, 13.093], [9.406, 4.954, 14.387], [7.54, 4.714, 16.511], [0.832, 8.286, 12.686], [8.78, 9.739, 13.497], [6.329, 2.831, 13.694], [9.624, 9.457, 15.706], [2.145, 3.141, 14.343], [9.589, 8.674, 14.369], [10.134, 3.636, 12.969], [0.394, 1.802, 12.466]]}, "structure_after_r2SCAN": {"cell_angstrom": [10.5, 10.5, 28.0], "elements": "O O O O O O O O O Si O O Si Si O Si Si Si O O O O O O O Si O O O O O Si O O O O O O O O O O Si Si Si O Si O O O Si O O O Si Si O O Si Si Si O Si O Si Si O O Si O Si Si O Hf O O O O O O O Hf Hf O O O Hf Hf O Hf O O O Hf Hf O Hf O O O Hf O O O O O O Hf O O O O Hf O O Hf O Hf Hf O O O O Hf O Hf O O O O O Hf O Hf Hf O Hf Hf O Hf O Hf O O Be O O Be Be Sc O O O Be O Be O O Be Sc O", "tags": "10010001001010111010110111011000110111100011001000000010111011111011000022212112122111212112221111111212121121222111112212211211122222122122212211111111111111111", "positions_angstrom": [[1.868, 1.089, 10.565], [7.977, 2.748, 6.927], [0.426, 9.484, 7.51], [2.918, 1.003, 13.12], [2.584, 2.646, 5.8], [4.185, 0.449, 6.261], [9.515, 9.741, 5.323], [1.667, 5.802, 10.006], [2.039, 4.202, 7.826], [7.746, 1.691, 8.123], [4.057, 1.66, 15.512], [6.371, 1.012, 7.666], [2.754, 0.564, 9.346], [0.568, 9.525, 5.883], [6.847, 4.404, 13.939], [5.298, 5.084, 9.78], [1.261, 6.482, 11.424], [9.56, 9.828, 8.298], [5.248, 8.917, 10.799], [1.297, 8.131, 5.386], [8.696, 6.343, 9.989], [4.351, 0.759, 9.719], [8.597, 4.931, 5.686], [0.661, 10.079, 12.482], [7.513, 2.255, 9.6], [3.467, 2.231, 14.086], [0.085, 3.268, 6.298], [7.677, 8.137, 11.428], [5.768, 6.359, 10.726], [8.351, 9.051, 7.542], [9.152, 0.88, 8.127], [5.559, 10.349, 6.919], [6.71, 2.026, 14.934], [10.396, 7.504, 11.379], [2.138, 6.81, 7.562], [2.887, 9.417, 9.402], [9.477, 9.124, 9.746], [6.67, 2.418, 12.093], [0.792, 5.388, 12.561], [9.245, 4.48, 8.27], [2.243, 1.184, 7.952], [7.773, 6.522, 7.637], [9.016, 7.805, 10.583], [6.269, 7.823, 14.578], [9.147, 3.828, 6.762], [1.614, 5.299, 5.503], [7.889, 5.216, 14.793], [8.038, 7.598, 5.3], [1.598, 0.23, 5.55], [6.657, 4.666, 8.897], [1.607, 3.85, 6.308], [4.051, 5.562, 8.82], [10.165, 6.702, 6.666], [6.602, 9.758, 5.779], [7.988, 2.337, 11.13], [1.216, 6.734, 6.227], [1.522, 0.607, 17.051], [7.552, 6.824, 14.715], [4.523, 9.608, 9.572], [2.69, 1.112, 6.383], [6.1, 7.73, 11.499], [2.152, 7.623, 12.098], [9.686, 0.663, 12.734], [8.82, 0.954, 11.395], [1.661, 0.867, 12.133], [8.066, 5.465, 8.818], [4.804, 3.88, 10.685], [8.918, 3.607, 11.473], [8.619, 6.443, 6.264], [5.19, 9.317, 8.151], [2.451, 5.576, 8.574], [8.099, 9.102, 5.93], [5.673, 4.142, 20.795], [4.203, 7.642, 22.182], [2.908, 2.395, 22.557], [1.897, 7.719, 16.969], [5.35, 9.392, 22.608], [7.145, 7.612, 17.296], [6.981, 5.676, 18.928], [8.203, 4.144, 20.605], [2.094, 3.95, 16.934], [6.79, 5.892, 21.085], [1.539, 2.395, 21.082], [9.644, 2.39, 18.971], [1.212, 5.625, 15.287], [1.868, 5.849, 18.893], [1.54, 9.394, 21.08], [0.61, 5.888, 17.235], [10.601, 2.392, 22.609], [2.962, 0.584, 18.487], [0.138, 7.76, 13.914], [2.908, 9.397, 22.554], [2.907, 5.898, 22.556], [4.203, 0.642, 22.185], [8.475, 4.197, 18.475], [4.948, 4.137, 16.959], [3.394, 4.066, 18.41], [9.197, 1.749, 13.939], [1.851, 2.401, 18.97], [5.204, 7.352, 15.769], [8.138, 0.523, 15.137], [2.953, 7.644, 20.597], [1.782, 9.354, 19.0], [5.348, 5.891, 22.607], [9.581, 9.565, 18.495], [8.158, 5.895, 22.561], [4.328, 6.106, 18.35], [5.594, 2.256, 16.589], [0.423, 4.145, 20.795], [7.065, 9.474, 18.984], [0.424, 7.644, 20.794], [10.602, 9.394, 22.608], [9.454, 7.644, 22.187], [9.91, 7.47, 17.011], [7.071, 2.536, 18.766], [5.958, 5.94, 17.128], [9.584, 5.87, 18.838], [0.486, 9.246, 17.086], [4.202, 4.141, 22.185], [8.203, 0.644, 20.603], [10.024, 4.121, 17.06], [8.159, 2.396, 22.562], [8.205, 7.643, 20.603], [0.4, 2.383, 17.447], [9.226, 1.344, 16.755], [6.79, 2.394, 21.087], [4.178, 9.418, 18.01], [6.78, 0.567, 17.001], [6.694, 9.328, 15.092], [2.953, 0.644, 20.599], [5.675, 0.644, 20.795], [9.456, 0.642, 22.186], [0.424, 0.644, 20.791], [1.538, 5.895, 21.081], [3.091, 7.699, 18.508], [5.35, 2.393, 22.612], [6.791, 9.393, 21.085], [8.233, 0.782, 18.506], [5.677, 7.643, 20.794], [9.453, 4.143, 22.189], [8.159, 9.396, 22.56], [8.603, 7.701, 18.57], [2.95, 4.144, 20.601], [10.6, 5.894, 22.61], [1.987, 4.328, 15.37], [4.693, 2.923, 13.289], [4.28, 2.083, 18.27], [5.249, 3.023, 11.798], [0.32, 6.169, 14.061], [6.003, 9.214, 17.117], [5.697, 7.741, 13.078], [9.426, 5.089, 14.323], [7.588, 4.815, 16.445], [0.869, 8.379, 12.619], [8.853, 9.883, 13.438], [6.384, 2.957, 13.657], [9.734, 9.648, 15.63], [2.232, 3.233, 14.37], [9.676, 8.841, 14.311], [10.148, 3.739, 12.916], [0.488, 1.911, 12.47]]}, "run_times": ["melt and quench of 2 cells with the learned potential PET-MAD, 64 runs (161 atoms): 1,920 to 4,810 s each on 4 vCPUs (AMD EPYC, Intel Xeon).", "r²SCAN relaxation, 128 runs (161 atoms): 111 to 1,269 s each on 16 vCPUs (AMD EPYC, Intel Xeon).", "HSE06 single point, 4 runs (161 atoms): 605 to 812 s each on 16 vCPUs (AMD EPYC, Intel Xeon)."]}